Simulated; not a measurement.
{"formula": "Nb2Ni3Pt3", "space_group": "R32", "property": "magnetic ground state among collinear orders", "method": {"name": "r²SCAN", "program": "dft", "known_error": "On metals of V to Ni other than oxides and halides in our tests, it told rightly whether a magnet has a net moment or is an antiferromagnet in 82 of 96, made strong magnets' net moments 14% too large on average, and gave moments to 13 of 22 that have no magnetic order. Its competing phases and elements may have used any of our builds. Put on one zero, their energies agreed within 0.13 meV per atom in nine of ten, but about one magnetic run in fifty ended in another state."}, "notes": ["The moments are spins alone, and a site's is that within a sphere whose radius is about 0.4 of its atom's shortest bond.", "The values with spin–orbit coupling rest on a further run, with no atom moved and the spins started along c. All the others leave it out.", "Plain r²SCAN's moments in the antiferromagnetic metals that we tested were about right where the measured ones are large, but 1 to 2 μB too high where those are about 2 μB or less. Plain r²SCAN also gives moments, small or large, to many metals that have no magnetic order."], "caution": "Some of these results are doubtful; see the notes after them.", "structure": {"cell": {"a": 7.102, "c": 7.776}, "sites": [["Nb", "6c", 0, 0, 0.2217], ["Ni", "9d", 0.2952, 0, 0], ["Pt", "9e", 0.7486, 0, 0.5]], "relaxed_in": "r²SCAN", "starting_structure": "a calculated one from the Alexandria database"}, "values": {"magnetic_order": "antiferromagnetic", "kind_of_order_is_decided_in_this_method": false, "net_moment_μB_per_formula_unit": 0.0, "site_moments_μB": {"Ni": [0.25, -0.25]}, "with_spin_orbit": {"sizes_of_spin_moments_μB": {"Ni": 0.26}}, "without_it_on_the_same_k_points": {"sizes_of_spin_moments_μB": {"Ni": 0.27}}, "list_of_orders": [{"order": "the ground state's order (spins opposed in 2/3 of the Ni–Ni pairs at 3.63 Å)", "energy_meV_per_magnetic_atom": -0.5}, {"order": "parallel spins", "energy_meV_per_magnetic_atom": 0}, {"order": "no moments", "energy_meV_per_magnetic_atom": 2.3}]}, "ground_state": {"method": "r²SCAN", "program": "dft", "energy_above_hull_meV_per_atom": 94}, "notes_on_the_results": {"notes": ["By their coarse meshes of k-points, the list's energies can be several meV off.", "The magnetic order is undecided, since the lowest states are too close to rank with confidence. One of them has a net moment of 0.7 μB per formula unit, and the values are for another. Spins are parallel out to 2.63 Å, and opposed in 2/3 of the Ni–Ni pairs at 3.63 Å and in 2/3 at 4.35 Å. The spins form alternating (110) layers, 3.6 Å apart. DFT often gives a metal weak moments that the real one lacks, so this one's may not be real.", "This is the lowest state found from seven collinear starts. The list's distances and energies, per Ni, are from rougher runs with fewer k-points, on the structure relaxed from parallel spins. With the full k-points, and relaxed only where that promised a gain, this state lies 0.6 meV per Ni below parallel spins. Relaxing this order promised next to no gain, so its structure is the one to which the parallel start relaxed."]}}